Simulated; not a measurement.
{"formula": "CaSiO3", "space_group": "P-1", "property": "doping limits", "method": {"name": "r²SCAN supercells of the charged native defects, at one k-point, corrected for their size, and set against HSE06's band edges, with the energies of some that come near setting a limit from a larger supercell of 180 atoms", "program": "VASP 6.6.1, with our DFT code for the band edges and the permittivity, and pydefect 0.10.1 for the correction", "known_error": "Where two crystals' limits differed by 0.75 eV or more, the one with the lower value had reached the higher measured carrier density in 26 of 26 p-type pairs, mostly against three oxides, and 36 of 47 n-type ones, and in wide gaps the limits can be too hopeful by 0.7 eV or more."}, "notes": ["The limits are from vacancies of Ca, Si and O; the vacancy of a whole Si₃O₉ ion; interstitial Ca, Si and O; the antisites O on Ca, O on Si, Ca on O, Si on O and Si on Ca. Of the sites of O, only three were calculated. Net charges are in brackets, with any spin. With its electrons paired, each is taken at its usual charges, or, if it has none, at growing charges of both signs, up to one that is too great for it, and beyond 4 only as far as its ions' full charges lead. Unpaired electrons are tried where one of those states has a level for them. A listed state needn't be the defect's stable one anywhere in the gap, and at a high charge may include carriers that the host traps beside it. No molecular ion was calculated as an interstitial. The supercell has 90 atoms, and its images lie 10.5 Å apart. There, at one mean-value k-point, away from Γ, VASP relaxed 234 defect structures with PBEsol, and then, with r²SCAN, each defect's best at each charge that it held. A relaxation stops, often at its first step in the second functional, once it is predicted to gain under 4 meV more in the first or 8 meV in the second, and that gain is counted. One that runs out of steps may have up to 50 meV left. The size correction (after Kumagai and Oba) uses a static permittivity of 7.9 to 9.8 by axis.", "A limit is the Fermi level at which the first of these native defects costs nothing, and says nothing of whether a dopant dissolves or is shallow.", "The remaining notes are on the crystal's structure and ground state.", "A real form can lie above another if it is made at high pressure or temperature. DFT can also misrank two forms, as r²SCAN puts rutile above anatase, and hcp Co above bcc.", "The gap in r²SCAN is typically 20 to 30% too narrow, by our tests."], "caution": "Some of these results are doubtful; see the notes after them.", "structure": {"cell": {"a": 6.654, "b": 6.696, "c": 9.274, "alpha": 69.76, "beta": 83.46, "gamma": 75.98}, "sites": [["Ca", "2i", 0.074, 0.4217, 0.3353], ["Ca", "2i", 0.2378, 0.2553, 0.0006], ["Ca", "2i", 0.4098, 0.768, 0.3525], ["Si", "2i", 0.0432, 0.0218, 0.6986], ["Si", "2i", 0.2704, 0.7737, 0.9844], ["Si", "2i", 0.3929, 0.6609, 0.7063], ["O", "2i", 0.0428, 0.7306, 0.4037], ["O", "2i", 0.1282, 0.6002, 0.0602], ["O", "2i", 0.1367, 0.0044, 0.8627], ["O", "2i", 0.1394, 0.1107, 0.2641], ["O", "2i", 0.2454, 0.9011, 0.6133], ["O", "2i", 0.2677, 0.471, 0.7432], ["O", "2i", 0.3858, 0.8434, 0.0947], ["O", "2i", 0.4124, 0.3836, 0.4058], ["O", "2i", 0.4537, 0.6899, 0.8648]], "relaxed_in": "r²SCAN", "starting_structure": "a measured one from the Crystallography Open Database"}, "values": {"host_band_gap_eV": 6.59, "p_type_limit_above_valence_band_eV": 0.89, "n_type_limit_below_conduction_band_eV": 1.0, "growth_for_these_limits": "the best for each doping", "are_only_lower_bounds": true}, "ground_state": {"method": "r²SCAN", "program": "our DFT code", "energy_above_hull_meV_per_atom": 14, "magnetic_order": "none"}, "notes_on_the_results": {"notes": ["Aligned by the mean electrostatic potential, HSE06's valence-band top lies 0.81 eV below r²SCAN's, and its conduction-band bottom 0.24 eV above r²SCAN's, whose gap is 5.55 eV with the supercell's settings. The chemical potentials are bounded by the crystal's competing phases, calculated in our DFT code with r²SCAN at 0 K, and by O₂ at 1000 K and 1 bar, with free energies from CODATA and the NIST-JANAF tables. Any lower form of its own formula is ignored.", "With r²SCAN, VASP also relaxed the defects that come within 0.2 eV of setting a limit in a larger supercell, of 180 atoms whose images lie 13.3 Å apart, and corrected them likewise. That changed their energies by −0.25 eV for the O vacancy (2+), −0.19 eV for Si on Ca (2+), −0.29 eV for the Si₃O₉ vacancy (6+), −0.33 eV for interstitial Si (4+) and −0.02 eV for the Ca vacancy (2−). The results include those changes, while the structures and the other defects' energies are the first cell's. The first cell alone gave a p-type limit of 0.77 eV and an n-type limit of 0.99 eV. In our tests, doubling the cell once more moved such defects' pinning levels by 0.03 eV on average, either way, and by 0.16 at most.", "p-type limit: 0.89 eV, counted from the valence-band top into the gap. With the Fermi level there, the O vacancy (2+) and Si on Ca (2+) cost nothing. This is in the growth that favours p-type doping most, with chemical potentials, counted from the elements at 0 K, of −6.10 eV for Ca, −6.91 eV for Si and −1.10 eV for O, in equilibrium with O₂ gas at 1000 K and 1 bar.", "In that growth, with the Fermi level at the valence-band top, the formation energies, in the order in which the donors would pin it, are −1.78 eV for the O vacancy (2+), −1.78 eV for Si on Ca (2+), −2.96 eV for interstitial Si (4+), −4.17 eV for the Si₃O₉ vacancy (6+), −1.04 eV for interstitial Ca (2+), −1.32 eV for the Si₃O₉ vacancy (5+, spin 1/2), −1.04 eV for Ca on O (4+), 0.86 eV for interstitial Si (3+, spin 1/2), 2.19 eV for Si on O (6+), 2.93 eV for Si on O (5+, spin 1/2), 2.50 eV for Si on O (4+), 2.10 eV for Ca on O (3+, spin 1/2), 4.59 eV for O on Si (3+, spin 1/2), 5.15 eV for Si on O (3+, spin 1/2), 4.13 eV for Ca on O (2+), 5.57 eV for O on Si (2+), 5.87 eV for O on Ca (2+, spin 1), 7.70 eV for Si on O (2+), 3.90 eV for interstitial Ca (+, spin 1/2), 5.37 eV for O on Si (+, spin 1/2), 6.58 eV for O on Ca (+, spin 1/2), 8.68 eV for Ca on O (+, spin 1/2) and 11.71 eV for Si on O (+, spin 1/2). Where a defect costs more at a greater charge, by these energies it never takes that charge with the Fermi level in the gap. Around the O vacancy (2+), one O atom nearby moves 1.6 Å away from the site, and then has 1 Si at 1.57 Å and 1 Ca at 2.40 Å, while 2 other O atoms move 1.3 to 1.4 Å towards the site.", "n-type limit: 1.00 eV, counted from the conduction-band bottom into the gap. With the Fermi level there, the Ca vacancy (2−) costs nothing. This is in the growth that favours n-type doping most, with chemical potentials, counted from the elements at 0 K, of −2.41 eV for Ca, 0.00 eV for Si and −4.63 eV for O, in equilibrium with elemental Si and solid Ca₃Si₂O₇ from the Materials Project.", "In that growth, with the Fermi level at the conduction-band bottom, the formation energies, in the order in which the acceptors would pin it, are −1.99 eV for the Ca vacancy (2−), −0.75 eV for interstitial O (2−), −0.65 eV for the Si vacancy (4−), −0.65 eV for O on Ca (4−), 1.94 eV for O on Si (6−), 1.78 eV for the Si vacancy (3−, spin 1/2), 2.10 eV for O on Ca (3−, spin 1/2), 1.41 eV for Si on O (2−), 3.58 eV for O on Si (5−, spin 1/2), 3.38 eV for Si on O (4−), 3.84 eV for O on Si (4−), 3.38 eV for Si on O (3−, spin 1/2), 8.12 eV for Ca on O (4−), 6.19 eV for O on Si (3−, spin 1/2), 4.48 eV for O on Ca (2−), 2.70 eV for interstitial O (−, spin 1/2), 8.15 eV for Ca on O (3−, spin 1/2), 2.76 eV for Si on O (−, spin 1/2), 3.00 eV for the Ca vacancy (−, spin 1/2), 6.57 eV for Ca on O (2−), 8.64 eV for O on Si (2−), 6.24 eV for Ca on O (−, spin 1/2), 9.00 eV for O on Ca (−, spin 1/2) and 12.21 eV for O on Si (−, spin 1/2). Where a defect costs more at a greater charge, by these energies it never takes that charge with the Fermi level in the gap. For a lower form of O on Si (6−) and a lower form of Ca on O (4−) there is only a rough estimate from PBEsol, by which each would pin the Fermi level later. Around the Ca vacancy (2−), its 6 nearest O (at first 2.28 to 2.61 Å away) move about 0.2 Å outwards.", "HSE06 often falls short in a gap this wide. DD-RSH-CAM, a hybrid whose exact exchange follows the crystal's screening in r²SCAN, puts the band edges 8.9 eV apart, by our DFT code and without spin–orbit coupling. In oxides that is often 0.5 eV or more too wide. With its edges in place of HSE06's, the same defects would give a p-type limit of 2.52 eV and an n-type limit of 1.64 eV. That can't be trusted across so large a difference, but the limits from HSE06 are probably too hopeful.", "The Si₃O₉ vacancy (7+), O on Ca (4+), O on Ca (3+), O on Si (4+) and Si on O (7+) are left out, since each doesn't hold that charge here, and takes electrons from the valence band or from distant atoms. Whether a defect holds a charge was tested only in PBEsol or r²SCAN, so a state that is left out might be held with the Fermi level between r²SCAN's band edge and HSE06's.", "A self-trapped hole in the perfect crystal, which isn't counted here, costs nothing with the Fermi level 0.97 eV above the valence-band top, so by this method it pins the Fermi level there first.", "The remaining notes are on the crystal's structure and ground state.", "The crystal lies 14 meV per atom above another structure of this formula, a measured one (COD 9005777) in space group P-1 too but with its atoms arranged differently."]}, "run_times": {"this_property": ["Our DFT code, r²SCAN single point (30 atoms, 32 k-points): 10 s on 16 vCPUs (AMD EPYC).", "Our DFT code, HSE06 single point with band energies (30 atoms, 18 k-points, bands at 6 k-points): 2.8 min on 16 vCPUs (AMD EPYC).", "Our DFT code, r²SCAN single point with band energies (30 atoms, 60 k-points, bands at 4 k-points): 13 s on 16 vCPUs (AMD EPYC).", "Our DFT code, r²SCAN DFPT Γ-point phonons, permittivity and Born charges with their ground state (30 atoms, 32 k-points, further k-points of its own for the field's response): 1.9 min on 16 vCPUs (AMD EPYC).", "pydefect, finite-size charge corrections, 288 runs: 2 to 4 s each on 4 vCPUs, summing to 12 min.", "Our DFT code, r²SCAN DFPT permittivity and Born charges with their ground state (30 atoms, 32 k-points, further k-points of its own for the field's response): 17 s on 16 vCPUs (AMD EPYC).", "Our DFT code, RPA@r²SCAN dielectric matrix at one q-point with its ground state (30 atoms, 2 k-points, 1,568 empty bands, 150 eV screening cutoff): 45 s on 16 vCPUs (AMD EPYC).", "Our DFT code, DD-RSH-CAM single point (30 atoms, 18 k-points): 2.1 min on 16 vCPUs (AMD EPYC).", "Our DFT code, DD-RSH-CAM's screened stand-in single point with band energies (30 atoms, 18 k-points, bands at 6 k-points): 3.5 min on 16 vCPUs (AMD EPYC).", "Its runs, timed or not, include those on the perfect crystal, and any on an element, but not those behind its hull of competing phases."]}}